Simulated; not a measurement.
{"formula": "C6H10Cl2N2", "space_group": "C2/c", "property": "orbital make-up of the electronic states", "method": {"name": "r²SCAN+rVV10, with Löwdin's projections of the states", "program": "our DFT code", "known_error": "In our tests on 61 crystals, our DFT code and VASP agreed within 0.05 eV on a centre and 1 point on a share nine times in ten, but another choice of orbitals often changes a share by 10 to 60% of itself, and typically moves a centre by 0.1 eV, or by 0.3 for an early metal's d and 0.7 for a metal's p."}, "notes": ["Our DFT code projects the states on free atoms' orbitals, made orthogonal by Löwdin's method, and our own script averages over energy, so counts and shares are approximate.", "A shell's centre is the mean energy of the middle 80% of its filled states, over all its element's atoms, and its marks are the means around their 10% and 90% points. Its count includes its share of the bonds, so a formally empty shell has one too.", "What a shell has below the lowest energy that is counted, as in the 2s bands of N, O and F, is left out, so its count can be short.", "Energies are from the valence-band top, and states are counted down to −12 eV. A shell may have gaps between its marks, so its centre is a mean and needn't be a level. Weight in a distant band can pull a mark far out, and the centre too.", "The shares of the highest filled and the lowest empty state are means over any states that are degenerate with them. Those within 0.3 eV can differ, since a flatter band nearby can outweigh that state.", "The rest of the states lies in shells that aren't named, such as most elements' outer s, or in no orbital, as between the atoms.", "The remaining notes are on the crystal's structure and ground state.", "In a crystal of molecules, the gap in r²SCAN+rVV10 was typically 35 to 45% narrower than by G₀W₀ in our tests."], "values": {"filled_shells": {"C 2p": {"electrons_per_atom": 2.8, "centre_eV": -4.36, "lower_mark_eV": -9.3, "upper_mark_eV": -0.6}, "H 1s": {"electrons_per_atom": 0.6, "centre_eV": -6.23, "lower_mark_eV": -9.1, "upper_mark_eV": -2.8}, "N 2p": {"electrons_per_atom": 3.9, "centre_eV": -7.54, "lower_mark_eV": -9.3, "upper_mark_eV": -3.9}, "Cl 3p": {"electrons_per_atom": 5.7, "centre_eV": -0.84, "lower_mark_eV": -1.4, "upper_mark_eV": -0.3}}, "shares_within_0.3_eV_of_the_valence_band_top_percent": {"Cl 3p": 60, "C 2p": 35, "N 2p": 4, "the rest": 1}, "shares_within_0.3_eV_of_the_conduction_band_bottom_percent": {"C 2p": 89, "H 1s": 3, "Cl 3p": 1, "the rest": 7}, "shares_of_the_highest_filled_state_percent": {"C 2p": 55, "Cl 3p": 39, "N 2p": 4, "the rest": 1}, "shares_of_the_lowest_empty_state_percent": {"C 2p": 89, "H 1s": 3, "the rest": 8}}, "structure": {"cell": {"a": 7.238, "b": 14.364, "c": 7.801, "beta": 95.75}, "sites": [["C", "8f", 0.0887, 0.4085, 0.2235], ["C", "8f", 0.089, 0.4246, 0.7235], ["C", "8f", 0.1785, 0.4921, 0.1973], ["H", "8f", 0.1034, 0.2832, 0.6506], ["H", "8f", 0.1591, 0.344, 0.2004], ["H", "8f", 0.1829, 0.0079, 0.8442], ["H", "8f", 0.2093, 0.1539, 0.382], ["H", "8f", 0.2613, 0.3181, 0.8182], ["N", "8f", 0.1872, 0.3381, 0.7015], ["Cl", "8f", 0.0233, 0.1738, 0.9858]], "relaxed_in": "r²SCAN+rVV10", "starting_structure": "a measured one from the Crystallography Open Database"}, "ground_state": {"method": "r²SCAN+rVV10", "program": "our DFT code", "energy_above_hull_meV_per_atom": 163, "magnetic_order": "none"}, "notes_on_the_results": {"notes": ["The remaining notes are on the crystal's structure and ground state.", "Another structure of this formula, a measured one (COD 7101077) in space group P-1, made of separate Cl and C₆H₁₀N₂ groups whose atoms are bonded differently, lies 16 meV per atom below the crystal."]}, "run_times": {"this_property": ["Our DFT code, r²SCAN+rVV10 single point with density of states (40 atoms, 4×4×4 k-mesh, 567-point k-mesh for the density of states): 86 s on 16 vCPUs (Intel Xeon)."]}}